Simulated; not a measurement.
{"formula": "KAg5S3", "space_group": "P-62c", "property": "point defect", "of": {"defect": "Ag on K's site", "site": ["K", "2a", 0, 0, 0]}, "method": {"name": "r²SCAN supercell at one k-point, searched from several starting structures in PBEsol, corrected for its size, and set against HSE06's band edges", "program": "VASP 6.6.1, with our DFT code for the band edges and the permittivity, and pydefect 0.10.1 for the correction"}, "notes": ["An electron that might trap itself beside it wasn't sought. Only the nearest neighbours are listed, so longer bonds may be left out.", "The remaining notes are on the crystal's structure and ground state.", "r²SCAN puts Cu's and Ag's filled d levels too high, so such a compound's gap is typically 0.6 to 1.1 eV too narrow, and can close."], "caution": "Some of these results are doubtful; see the notes after them.", "structure": {"cell": {"a": 13.358, "c": 7.929}, "sites": [["K", "2a", 0, 0, 0], ["K", "4f", "1/3", "2/3", 0.0006], ["Ag", "6g", 0.475, 0, 0], ["Ag", "6h", 0.3085, 0.0036, 0.25], ["Ag", "6h", 0.3574, 0.3579, 0.25], ["Ag", "12i", 0.1541, 0.8208, 0.0004], ["S", "6h", 0.0895, 0.8728, 0.25], ["S", "6h", 0.1167, 0.5397, 0.25], ["S", "6h", 0.449, 0.2239, 0.25]], "relaxed_in": "r²SCAN", "starting_structure": "a measured one from the Crystallography Open Database"}, "values": {"stable_charges": null, "transition_levels": null, "formation_energy_with_fermi_level_at_valence_band_top_eV": null, "formation_energy_with_fermi_level_in_mid_gap_eV": null}, "ground_state": {"method": "r²SCAN", "program": "our DFT code", "energy_above_hull_meV_per_atom": 0, "magnetic_order": "none"}, "notes_on_the_results": {"notes": ["Charges from +2 to −2 were calculated, in a supercell of 108 atoms whose images lie 13.4 Å apart. There, at one mean-value k-point, away from Γ, VASP relaxed 16 defect structures with PBEsol, and then, with r²SCAN, the best at each charge that the defect held. A relaxation stops, often at its first step in the second functional, once it is predicted to gain under 4 meV more in the first or 8 meV in the second, and that gain is counted. One that runs out of steps may have up to 50 meV left. The size correction (after Kumagai and Oba) uses a static permittivity of 8.8 to 10.4 by axis. Of two sites it is on the one that is lowest at a charge of 0, by 0.24 eV in PBEsol. Its other charges were started only there, and on another site its levels may differ.", "The band edges are HSE06's, by our DFT code, 1.2 eV apart. Aligned by the mean electrostatic potential, HSE06's valence-band top lies 0.45 eV below r²SCAN's, and its conduction-band bottom 0.03 eV below r²SCAN's, whose gap is 0.79 eV with the supercell's settings. Unless it is said below, a deep level stays put while those edges move, so its depth changes by that edge's shift.", "The defect's levels aren't settled, since at a charge of −2 the whole cell rearranged. Started from the same rearrangement, the perfect supercell gains nothing that matters in PBEsol, so the rearrangement is the defect's own, and reaches too far for this cell.", "The study goes on without counting those runs of the defect, so none of the numbers below is settled. That leaves no calculated state at a charge of −2, though one there may be stable. It may lie far lower, so any formation energy below may be far too high, and any charge beyond those that were calculated is a guess. The states that are counted give no level in the gap.", "At a charge of 0, it has 3 S at 2.53 to 2.75 Å and 4 Ag at 2.81 to 3.59 Å, where K had 6 S at 3.21 Å and 6 Ag at 3.86 Å (of which 3 Ag are now 4.62 to 5.37 Å away and 3 S are now 4.28 to 4.61 Å away), and lies 1.7 Å off the site.", "Formation energy, not settled: 0.49 eV with the Fermi level in mid-gap (0.49 eV at the valence-band top and 0.49 eV at the conduction-band bottom), under the conditions of growth that favour the defect most, with chemical potentials, counted from the elements at 0 K, of 0.00 eV for Ag and −2.53 eV for K, in equilibrium with solid Ag₂S from the Materials Project. Under the conditions that favour it least, it costs 0.70 eV more.", "At a charge of −2 at least one starting structure didn't settle, or rearranged the whole cell, and is left out. Where Ag has a partly filled d or f shell, its levels are less sure, since r²SCAN misplaces such a shell."], "on_the_method": {"known_error": "This sort of defect wasn't checked systematically, but donors' levels deeper than 0.1 eV were 0.4 eV from measured ones on average, and anion vacancies' 0.6 eV; formation energies were 0.5 eV off for Schottky and Frenkel pairs, nearly all in halides, and a like calculation of neutral oxygen vacancies was 0.8 eV off."}}, "run_times": {"this_property": ["Our DFT code, r²SCAN single point (54 atoms, 12 k-points): 67 s on 4 vCPUs (Intel Xeon).", "Our DFT code, HSE06 single point, 2 runs (54 atoms, 12 k-points): 7.3 to 8.2 min each on 32 vCPUs (Intel Xeon).", "Our DFT code, r²SCAN single point with band energies (54 atoms, 36 k-points, bands at 4 k-points): 53 s on 16 vCPUs (Intel Xeon).", "Our DFT code, r²SCAN DFPT Γ-point phonons, permittivity and Born charges with their ground state (54 atoms, 36 k-points, 96-point k-mesh for the density and further k-points of its own for the field's response): 31 min on 16 vCPUs (Intel Xeon).", "pydefect, finite-size charge corrections, 12 runs: 2 to 4 s each on 4 vCPUs (AMD EPYC), summing to 35 s.", "Its runs, timed or not, include those on the perfect crystal, and any on an element, but not those behind its hull of competing phases."]}}